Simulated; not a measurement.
{"formula": "Ba4MgSi2N6", "space_group": "Fddd", "property": "phonon spectrum", "method": {"name": "harmonic phonons by finite displacements in r²SCAN", "program": "The DFT code for the forces and phonopy 4.13 for the interpolation, with our own scripts for the force constants and sums", "known_error": "In our tests of r²SCAN on insulators without moments, the highest optical frequency at Γ, without any longitudinal shift, was typically 1.3% from the measured one (91 crystals) and the entropy at 298 K 1.2% (62), with nine in ten within about 6 and 4%, but one soft polar mode was 30% too low."}, "notes": ["The force constants are from frozen waves at 5 distinct wavevectors, on a superlattice that is at least 13 Å across.", "The LO–TO splitting is from Born charges and ε∞ found by perturbation theory with r²SCAN.", "The optical frequencies at Γ are without the shift of the longitudinal modes.", "The sums over the modes are given whether or not the crystal survives to each temperature, and leave out anharmonicity and thermal expansion.", "An instability between the calculated wavevectors could be missed, as could a weak one to a uniform strain.", "The Debye temperature is that of a Debye spectrum with the same mean frequency, and can lie far from the usual one, which rests on the sound waves.", "The dispersion's lines are in the reciprocal axes of the conventional cell, and run from Γ up to the wave that doubles the primitive cell. A point with * is interpolated, which is least sure for the lowest branches, and can make a real mode imaginary. At ζ = 0 the longitudinal modes have their shift for that direction.", "Wavevectors q are in the reciprocal axes of the conventional cell. After ≡ comes the shortest equivalent one.", "The remaining notes are on the crystal's structure and ground state.", "The gap in r²SCAN is typically 20 to 30% too narrow, by our tests."], "values": {"has_imaginary_modes": false, "highest_frequency_cm-1": 885, "optical_frequencies_at_gamma_cm-1": [42, 43, 55, 68, 68, 76, 78, 80, 83, 83, 86, 97, 100, 101, 103, 111, 123, 124, 125, 126, 126, 134, 142, 152, 152, 156, 159, 160, 204, 212, 220, 228, 228, 248, 248, 253, 269, 290, 293, 316, 321, 350, 350, 397, 400, 401, 405, 425, 427, 444, 445, 453, 456, 486, 488, 524, 536, 595, 596, 603, 604, 683, 685, 689, 689, 721, 723, 762, 763, 771, 772, 808, 836, 858, 863], "highest_longitudinal_frequency_at_gamma_cm-1": 885, "frequencies_at_zone_boundary_cm-1": {"q = (0, 0, 1)": [26, 26, 31, 31, 61, 61, 72, 72, 80, 80, 80, 80, 87, 87, 98, 98, 100, 100, 114, 114, 117, 117, 126, 126, 133, 133, 152, 152, 158, 158, 212, 212, 228, 228, 230, 230, 248, 248, 261, 261, 294, 294, 319, 319, 361, 361, 398, 398, 403, 403, 426, 426, 439, 439, 460, 460, 487, 487, 537, 537, 595, 595, 603, 603, 684, 684, 689, 689, 722, 722, 763, 763, 771, 771, 843, 843, 878, 878], "q = (0, 1, 0)": [39, 39, 58, 58, 61, 61, 77, 77, 79, 79, 95, 95, 99, 99, 100, 100, 105, 105, 110, 110, 121, 121, 131, 131, 135, 135, 166, 166, 175, 175, 181, 181, 196, 196, 221, 221, 234, 234, 256, 256, 267, 267, 332, 332, 377, 377, 398, 398, 413, 413, 429, 429, 442, 442, 444, 444, 488, 488, 525, 525, 595, 595, 598, 598, 699, 699, 714, 714, 726, 726, 769, 769, 772, 772, 823, 823, 847, 847], "q = (1, 0, 0) ≡ (0, 1, 1)": [43, 43, 62, 62, 73, 73, 74, 74, 77, 77, 88, 88, 92, 92, 98, 98, 105, 105, 107, 107, 124, 124, 132, 132, 137, 137, 161, 161, 173, 173, 175, 175, 199, 199, 223, 223, 234, 234, 254, 254, 269, 269, 347, 347, 371, 371, 398, 398, 412, 412, 431, 431, 439, 439, 444, 444, 488, 488, 525, 525, 595, 595, 599, 599, 699, 699, 706, 706, 724, 724, 769, 769, 772, 772, 830, 830, 846, 846], "q = (1/2, 1/2, 1/2)": [47, 55, 58, 66, 67, 68, 74, 75, 81, 82, 83, 87, 90, 92, 95, 97, 107, 108, 108, 113, 117, 118, 124, 126, 132, 138, 154, 158, 174, 176, 178, 182, 235, 240, 244, 250, 251, 272, 282, 283, 284, 286, 292, 297, 320, 323, 337, 344, 391, 392, 452, 453, 457, 458, 462, 484, 515, 525, 534, 535, 581, 582, 599, 601, 688, 689, 706, 719, 722, 723, 771, 776, 793, 805, 814, 830, 837, 841]}, "dispersion_cm-1": {"(ζ, 0, 0)": {"ζ = 0": [0, 0, 0, 42, 47, 55, 68, 68, 76, 78, 80, 83, 83, 86, 97, 100, 103, 106, 111, 123, 125, 126, 126, 134, 142, 151, 152, 156, 159, 160, 177, 204, 212, 220, 228, 228, 248, 248, 253, 269, 290, 293, 316, 321, 350, 350, 400, 401, 405, 420, 425, 427, 444, 445, 453, 456, 486, 524, 526, 536, 595, 596, 603, 604, 685, 689, 689, 721, 721, 723, 762, 763, 772, 808, 836, 842, 858, 863], "ζ = 1/2*": [38, 48, 57, 60, 60, 71, 73, 74, 75, 83, 83, 86, 92, 94, 98, 99, 101, 101, 111, 112, 121, 122, 125, 130, 133, 134, 156, 156, 165, 165, 182, 184, 234, 240, 240, 256, 266, 268, 271, 283, 286, 287, 287, 288, 320, 325, 346, 348, 391, 392, 451, 455, 458, 459, 460, 488, 511, 525, 533, 535, 582, 583, 598, 598, 693, 698, 699, 715, 722, 724, 770, 775, 793, 806, 810, 830, 835, 853], "ζ = 1": [43, 43, 62, 62, 73, 73, 74, 74, 77, 77, 88, 88, 92, 92, 98, 98, 105, 105, 107, 107, 124, 124, 132, 132, 137, 137, 161, 161, 173, 173, 175, 175, 199, 199, 223, 223, 234, 234, 254, 254, 269, 269, 347, 347, 371, 371, 398, 398, 412, 412, 431, 431, 439, 439, 444, 444, 488, 488, 525, 525, 595, 595, 599, 599, 699, 699, 706, 706, 724, 724, 769, 769, 772, 772, 830, 830, 846, 846]}, "(0, ζ, 0)": {"ζ = 0": [0, 0, 0, 43, 44, 55, 68, 71, 76, 78, 80, 83, 83, 86, 97, 100, 101, 103, 111, 123, 123, 125, 126, 127, 134, 142, 152, 156, 159, 160, 204, 212, 219, 220, 228, 229, 248, 253, 269, 279, 290, 293, 316, 321, 350, 350, 397, 400, 405, 415, 425, 428, 444, 445, 453, 456, 486, 488, 524, 536, 595, 596, 603, 604, 683, 685, 689, 721, 723, 737, 763, 763, 771, 772, 808, 836, 858, 863], "ζ = 1/2*": [27, 27, 50, 59, 59, 67, 68, 73, 75, 80, 81, 82, 87, 93, 101, 106, 108, 110, 111, 119, 120, 120, 124, 126, 134, 147, 158, 159, 168, 170, 189, 194, 204, 215, 229, 230, 251, 255, 259, 261, 265, 275, 323, 335, 354, 365, 398, 399, 407, 415, 428, 428, 442, 444, 448, 450, 487, 488, 523, 533, 596, 597, 599, 599, 692, 693, 699, 720, 724, 733, 766, 766, 772, 772, 810, 839, 848, 854], "ζ = 1": [39, 39, 58, 58, 61, 61, 77, 77, 79, 79, 95, 95, 99, 99, 100, 100, 105, 105, 110, 110, 121, 121, 131, 131, 135, 135, 166, 166, 175, 175, 181, 181, 196, 196, 221, 221, 234, 234, 256, 256, 267, 267, 332, 332, 377, 377, 398, 398, 413, 413, 429, 429, 442, 442, 444, 444, 488, 488, 525, 525, 595, 595, 598, 598, 699, 699, 714, 714, 726, 726, 769, 769, 772, 772, 823, 823, 847, 847]}, "(0, 0, ζ)": {"ζ = 0": [0, 0, 0, 42, 43, 55, 68, 68, 76, 78, 80, 83, 83, 86, 97, 100, 101, 106, 111, 123, 123, 125, 126, 126, 134, 142, 152, 152, 159, 160, 204, 212, 220, 228, 228, 238, 248, 248, 253, 272, 290, 293, 316, 321, 350, 372, 397, 400, 401, 405, 425, 427, 444, 445, 454, 456, 486, 488, 536, 536, 595, 596, 604, 604, 683, 685, 689, 689, 721, 723, 762, 763, 771, 772, 836, 858, 863, 885], "ζ = 1/2*": [14, 16, 38, 39, 45, 57, 68, 70, 72, 80, 80, 82, 82, 88, 98, 99, 104, 106, 111, 121, 122, 122, 127, 129, 130, 131, 151, 153, 158, 159, 209, 212, 223, 228, 228, 236, 248, 248, 256, 268, 292, 293, 317, 320, 353, 369, 398, 399, 402, 405, 425, 427, 441, 441, 457, 458, 486, 487, 536, 537, 595, 596, 603, 604, 684, 685, 689, 689, 721, 723, 762, 763, 771, 772, 838, 851, 870, 883], "ζ = 1": [26, 26, 31, 31, 61, 61, 72, 72, 80, 80, 80, 80, 87, 87, 98, 98, 100, 100, 114, 114, 117, 117, 126, 126, 133, 133, 152, 152, 158, 158, 212, 212, 228, 228, 230, 230, 248, 248, 261, 261, 294, 294, 319, 319, 361, 361, 398, 398, 403, 403, 426, 426, 439, 439, 460, 460, 487, 487, 537, 537, 595, 595, 603, 603, 684, 684, 689, 689, 722, 722, 763, 763, 771, 771, 843, 843, 878, 878]}}, "density_of_states": {"bin_width_cm-1": 50, "percent_of_modes": [3, 17, 14, 8, 5, 7, 4, 4, 5, 5, 4, 4, 1, 3, 5, 5, 5, 1]}, "mean_frequency_cm-1": 342, "mean_frequency_by_element_cm-1": {"Ba": 97, "Mg": 300, "Si": 494, "N": 461}, "debye_temperature_of_the_mean_frequency_K": 655, "widest_gap_cm-1": 79, "branch_groups": [{"branches": 60, "range_cm-1": [0, 537], "kinetic_energy_percent": {"Ba": 40, "N": 39, "Si": 12}}, {"branches": 4, "range_cm-1": [581, 604], "kinetic_energy_percent": {"N": 78, "Si": 22}}, {"branches": 6, "range_cm-1": [683, 737], "kinetic_energy_percent": {"N": 71, "Si": 29}}, {"branches": 8, "range_cm-1": [762, 885], "kinetic_energy_percent": {"N": 69, "Si": 31}}], "zero_point_energy_meV_per_atom": 63.5, "vibrational_free_energy_meV_per_atom": {"50 K": 63, "100 K": 60, "200 K": 47, "298 K": 26, "600 K": -76, "1000 K": -265}, "vibrational_entropy_J_per_K_mol_atoms": {"50 K": 2.9, "100 K": 8.3, "200 K": 17.2, "298 K": 24.2, "600 K": 39.2, "1000 K": 51.3}, "isochoric_heat_capacity_J_per_K_mol_atoms": {"50 K": 5.3, "100 K": 10.1, "200 K": 15.9, "298 K": 19.2, "600 K": 23.0, "1000 K": 24.2}, "isochoric_specific_heat_at_298_K_J_per_g_K": 0.35, "mean_on_site_force_constant_N_per_m": {"Ba": 91, "Mg": 144, "Si": 496, "N": 219}, "rms_displacement_along_one_axis_at_298_K_Å": {"Ba": 0.098, "Mg": 0.087, "Si": 0.076, "N": 0.104}, "rms_displacement_along_one_axis_at_0_K_Å": {"Ba": 0.039, "Mg": 0.052, "Si": 0.043, "N": 0.062}, "rms_displacement_by_axis_at_298_K_Å": {"Ba": {"a": 0.105, "b": 0.097, "c": 0.092}, "Mg": {"a": 0.077, "b": 0.098, "c": 0.085}, "Si": {"a": 0.071, "b": 0.081, "c": 0.076}, "N": {"a": 0.085, "b": 0.115, "c": 0.109}}}, "structure": {"origin_choice": 2, "cell": {"a": 7.89, "b": 11.363, "c": 20.414}, "sites": [["Ba", "16g", 0.125, 0.125, 0.2938], ["Ba", "16g", 0.125, 0.125, 0.4749], ["Mg", "8a", 0.125, 0.125, 0.125], ["Si", "16e", 0.4671, 0.125, 0.125], ["N", "16f", 0.125, 0.5099, 0.125], ["N", "32h", 0.0855, 0.3705, 0.4431]], "relaxed_in": "r²SCAN", "starting_structure": "a calculated one from the Materials Project"}, "ground_state": {"method": "r²SCAN", "program": "dft", "energy_above_hull_meV_per_atom": 0, "magnetic_order": "none"}, "notes_on_the_results": {"notes": ["The zone's boundary is listed only where a wave doubles the cell. The softest mode there has 79% of its kinetic energy on Ba and 12% on N."]}, "run_times": {"this_property": ["r²SCAN single point (26 atoms, 72 k-points): 40 s on 4 vCPUs (AMD EPYC).", "r²SCAN single point, 94 runs: from 18 s (26 atoms, 72 k-points) to 1.8 min (52 atoms, 36 k-points) on 16 vCPUs, summing to 65 min.", "r²SCAN DFPT permittivity and Born charges with their ground state (26 atoms, 45 k-points, further k-points of its own for the field's response): 27 s on 16 vCPUs (AMD EPYC).", "phonopy, phonon spectrum and thermal properties from given force constants (26 atoms): 7 s on 4 vCPUs (AMD EPYC).", "phonopy, phonon density of states from given force constants (26 atoms): 3 s on 4 vCPUs (AMD EPYC).", "phonopy, phonon dispersion from given force constants (26 atoms): 2 s on 4 vCPUs (AMD EPYC).", "Together these used 18 vCPU-hours."]}}